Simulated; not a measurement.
{"formula": "K3Pr2PmSe6", "space_group": "C2/m", "property": "band gap", "method": {"name": "HSE06, without phonons or spin–orbit coupling", "program": "our DFT code", "known_error": "In our tests on six semiconductors with 4f electrons in the core, HSE06's gap was narrower than the measured one, mostly an edge of absorption, by 0.35 eV on average and by up to 0.6."}, "notes": ["HSE06's band edges were sought on its k-mesh, at points where the ground state's bands lie at or near their edges, and where its own levels pointed to a narrower gap. So a place that symmetry doesn't fix is usually taken from those bands, and is only rough.", "Real 4f levels can lie within the gap, and absorb light below it.", "Coordinates of k are in the reciprocal axes of the conventional cell.", "The remaining notes are on the crystal's structure and ground state.", "Pr and Pm are calculated as trivalent, with their 4f electrons held in the core, so those moments and levels are left out. Their PAW files are pslibrary's, regenerated with an added f projector that was set by agreement with VASP."], "values": {"band_gap_eV": 2.63, "gap_type": "indirect", "valence_top_at": "Γ", "conduction_bottom_at": "zone-boundary point k = (0, 1, 0)", "least_direct_gap_eV": 3.05, "least_direct_gap_at": "near k = (0, 0.84, 0)"}, "structure": {"cell": {"a": 7.491, "b": 12.976, "c": 7.972, "beta": 108.26}, "sites": [["K", "2a", 0, 0, 0], ["K", "4g", 0, 0.3327, 0], ["Pr", "4h", 0, 0.1665, 0.5], ["Pm", "2d", 0, 0.5, 0.5], ["Se", "4i", 0.242, 0, 0.7152], ["Se", "8j", 0.2366, 0.3351, 0.715]], "relaxed_in": "r²SCAN+rVV10", "starting_structure": "a calculated one from the Alexandria database"}, "ground_state": {"method": "r²SCAN+rVV10", "program": "our DFT code", "energy_above_hull_meV_per_atom": 1, "band_gap_eV": 2.16, "magnetic_order_without_4f_moments": "none"}, "run_times": {"this_property": ["Our DFT code, HSE06 single point with band energies (12 atoms, 3×3×3 k-mesh, bands at 7 k-points): 3.2 min on 16 vCPUs (Intel Xeon)."]}}